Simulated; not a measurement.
{"formula": "LaYAgAu", "space_group": "Amm2", "property": "plasma frequency and Fermi velocity", "method": {"name": "r²SCAN", "program": "The DFT code and BoltzTraP2 26.3.1", "known_error": "In our tests on 28 metals, its plasma frequencies missed the measured ones by 13% in the median and were mostly too high, most of all in the magnets Fe and FeSn, at 1.7 and 2.6 times the measured."}, "notes": ["BoltzTraP2 interpolated the bands from 847 irreducible k-points. The sums over the Fermi surface are at 300 K, without spin–orbit coupling. The plasma frequency is Drude's, unscreened. All electrons are taken to have one mean free path λ, which isn't calculated. Correlations that make electrons heavier are left out."], "structure": {"cell": {"a": 4.764, "b": 3.88, "c": 11.313}, "sites": [["La", "2a", 0, 0, 0], ["Y", "2b", 0.5, 0, 0.2756], ["Ag", "2b", 0.5, 0, 0.5587], ["Au", "2a", 0, 0, 0.7244]], "relaxed_in": "r²SCAN", "starting_structure": "a calculated one from the Alexandria database"}, "values": {"plasma_frequency_eV": 3.35, "rms_fermi_velocity_1e5_m_per_s": 3.99, "resistivity_times_mean_free_path_1e-16_ohm_m2": 18.4, "lowest_plasma_frequency_eV": 3.18, "highest_plasma_frequency_eV": 3.55, "resistivity_times_mean_free_path_along_best_axis_1e-16_ohm_m2": 16.4, "resistivity_times_mean_free_path_along_worst_axis_1e-16_ohm_m2": 19.7}, "ground_state": {"method": "r²SCAN", "program": "dft", "energy_above_hull_meV_per_atom": 31, "magnetic_order": "none"}, "notes_on_the_results": {"notes": ["The plasma frequency is 3.55 eV along b, 3.32 along a and 3.18 along c, with a root mean square of 3.35. On their own k-mesh, these sums have 0.70 states per eV and atom at the Fermi level.", "The resistivity times λ is 16.4 × 10⁻¹⁶ Ω m² along b, 19.4 along c and 19.7 along a, with a harmonic mean of 18.4."]}, "run_times": {"this_property": ["r²SCAN single point with band energies, 4 runs (4 atoms, 420 k-points): from 21 s (bands at 132 k-points) to 34 s (bands at 320 k-points) on 4 vCPUs (AMD EPYC), summing to 1.9 min.", "r²SCAN single point with band energies (4 atoms, 420 k-points, bands at 847 k-points): 9 s on 16 vCPUs (AMD EPYC).", "BoltzTraP2, band interpolation and Boltzmann transport, 3 runs (4 atoms): from 4 s (4 bands, 132 irreducible k-points) to 8 s (5 bands, 847 irreducible k-points) on 4 vCPUs (AMD EPYC), summing to 17 s.", "Together these used 11 vCPU-minutes."]}}